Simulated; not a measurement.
{"formula": "CuBC4N4", "space_group": "P-43m", "property": "surface energy and band edges", "of": {"face": "(2 1 0)", "terminations": ["N, with CuC (out of CuC2) at 0.90 Å, N at 1.41 Å, C at 1.71 Å and B at 2.12 Å beneath it as cut", "N, with C (out of CuC2) at 0.89 Å, N at 1.41 Å, C at 1.71 Å and B at 2.12 Å beneath it as cut"]}, "method": {"name": "r²SCAN on a slab", "program": "dft"}, "notes": ["The cut isn't flat, but goes round some atoms.", "The cut breaks 6.2 Cu–N (1.93 Å) bonds per nm², for the two new faces together.", "The slab's two sides differ, so its energy and stress are their means, and any pair of numbers is in the order of the terminations.", "The slab is bare and stoichiometric. A learned potential (PET-OMat) chose its cut.", "The remaining notes are on the crystal's structure and ground state.", "The gap in r²SCAN is typically 20 to 30% too narrow, by our tests."], "caution": "Some of these results are doubtful; see the notes after them.", "structure": {"cell": {"a": 5.385}, "sites": [["Cu", "1a", 0, 0, 0], ["B", "1b", 0.5, 0.5, 0.5], ["C", "4e", 0.3303, 0.3303, 0.3303], ["N", "4e", 0.2067, 0.2067, 0.2067]], "relaxed_in": "r²SCAN", "starting_structure": "a measured one from the Crystallography Open Database", "slab": {"atoms": 80, "thickness_A": 19.3, "surface_cell": {"a": 5.39, "b": 12.04, "gamma": 90.0}}}, "values": {"mean_surface_energy_J_per_m2": null, "ionisation_energy_eV": null, "electron_affinity_eV": null}, "ground_state": {"method": "r²SCAN", "program": "dft", "energy_above_hull_meV_per_atom": 492, "magnetic_order": "none"}, "notes_on_the_results": {"notes": ["As cut, the slab has an electric field inside, from a polar cut or from charge that passes between its sides, and it wasn't relaxed. Another termination of this face needn't have one. Such a field tilts a slab's levels, and makes its energy depend on its thickness. So its figures are unreliable, and none is given as a value."], "on_the_method": {"known_error": "None applies, since it gives no value."}}, "run_times": {"this_property": ["The learned potential PET-OMat, first guess at the structure, which DFT may not use (10 atoms): 9 s on 4 vCPUs (Intel Xeon).", "The learned potential PET-OMat, screening and relaxations of candidate slabs, 5 runs (at most 128 atoms): from 3.5 min (1 face) to 12 min (8 faces) on 16 vCPUs, summing to 38 min.", "r²SCAN relaxation in a fixed cell, 2 runs (9 k-points, cell with vacuum, 5 steps): 25 s (30 atoms) and 38 s (50 atoms) on 4 vCPUs (AMD EPYC 9R45).", "r²SCAN single point, 9 runs: from 5 s (10 atoms, 72 k-points) to 3.8 min (60 atoms, 64 k-points, cell with vacuum) on 4 vCPUs, summing to 8.3 min.", "r²SCAN single point, 2 runs (9 k-points, cell with vacuum): 39 s (80 atoms) and 62 s (90 atoms) on 16 vCPUs.", "r²SCAN single point with band energies (50 atoms, 12 k-points, bands at 22 k-points, cell with vacuum): 4 s on one H100 GPU.", "r²SCAN single point with band energies (10 atoms, 54 k-points, bands at 1 k-point): 8 s on 4 vCPUs (Intel Xeon Platinum 8259CL).", "HSE06 single point with band energies (10 atoms, 32 k-points, bands at 2 k-points): 15 s on 16 vCPUs (AMD EPYC).", "r²SCAN single point with band energies (10 atoms, 32 k-points, bands at 1 k-point): 5 s on 4 vCPUs (Intel Xeon).", "r²SCAN single point with band energies (80 atoms, 9 k-points, bands at 14 k-points, cell with vacuum): 66 s on 16 vCPUs (AMD EPYC).", "r²SCAN single point, 4 runs: from 10 s (10 atoms, 80 k-points) to 81 s (10 atoms, 1,485 k-points) on 4 vCPUs (Intel Xeon), summing to 3.8 min.", "r²SCAN single point, 4 runs (cell with vacuum): from 16 s (50 atoms, 9 k-points) to 3.7 min (80 atoms, 55 k-points) on 16 vCPUs (AMD EPYC), summing to 5.1 min.", "HSE06 single point, 2 runs (cell with vacuum): 41 s (50 atoms, 4 k-points) and 81 s (30 atoms, 6 k-points) on 16 vCPUs.", "r²SCAN relaxation in a fixed cell, 2 runs (6 k-points, cell with vacuum): 35 s (50 atoms, 5 steps) and 51 s (80 atoms, 6 steps) on 16 vCPUs.", "Together these used 14 vCPU-hours and 4 s of an H100.", "These runs were for 5 cuts of its faces together."]}}